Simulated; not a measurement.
{"formula": "ScZnSb2", "space_group": "Cm", "property": "plasma frequency and Fermi velocity", "method": {"name": "r²SCAN", "program": "The DFT code and BoltzTraP2 26.3.1", "known_error": "In our tests on 28 metals, its plasma frequencies missed the measured ones by 13% in the median and were mostly too high, most of all in the magnets Fe and FeSn, at 1.7 and 2.6 times the measured."}, "notes": ["BoltzTraP2 interpolated the bands from 614 irreducible k-points. The sums over the Fermi surface are at 300 K, without spin–orbit coupling. The plasma frequency is Drude's, unscreened. All electrons are taken to have one mean free path λ, which isn't calculated. Correlations that make electrons heavier are left out."], "structure": {"cell": {"a": 10.881, "b": 3.919, "c": 4.291, "beta": 99.31}, "sites": [["Sc", "2a", 0, 0, 0], ["Zn", "2a", 0.202, 0, 0.5801], ["Sb", "2a", 0.4457, 0, 0.4761], ["Sb", "2a", 0.7196, 0, 0.0548]], "relaxed_in": "r²SCAN", "starting_structure": "a calculated one from the Alexandria database"}, "values": {"plasma_frequency_eV": 5.31, "rms_fermi_velocity_1e5_m_per_s": 7.73, "resistivity_times_mean_free_path_1e-16_ohm_m2": 14.5, "lowest_plasma_frequency_eV": 3.51, "highest_plasma_frequency_eV": 6.65, "resistivity_times_mean_free_path_along_best_axis_1e-16_ohm_m2": 9.61, "resistivity_times_mean_free_path_along_worst_axis_1e-16_ohm_m2": 30.6}, "ground_state": {"method": "r²SCAN", "program": "dft", "energy_above_hull_meV_per_atom": 160, "magnetic_order": "none"}, "notes_on_the_results": {"notes": ["The plasma frequency is 6.65 eV at 19° from [101], 5.29 along b and 3.51 at 28° from [10−1], with a root mean square of 5.31. On their own k-mesh, these sums have 0.41 states per eV and atom at the Fermi level.", "The resistivity times λ is 9.61 × 10⁻¹⁶ Ω m² at 19° from [101], 14.4 along b and 30.6 at 28° from [10−1], with a harmonic mean of 14.5."]}, "run_times": {"this_property": ["r²SCAN single point with band energies, 2 runs (4 atoms, 480 k-points): 12 s (bands at 238 k-points) and 35 s (bands at 320 k-points) on 4 vCPUs (AMD EPYC).", "r²SCAN single point with band energies (4 atoms, 480 k-points, bands at 614 k-points): 9 s on 16 vCPUs (AMD EPYC).", "BoltzTraP2, band interpolation and Boltzmann transport, 2 runs (4 atoms, 3 bands): 8 s (614 irreducible k-points) and 9 s (238 irreducible k-points) on 4 vCPUs (AMD EPYC).", "Together these used 6.7 vCPU-minutes."]}}